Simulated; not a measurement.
{"formula": "CaAgScS3", "space_group": "Cmcm", "property": "refractive index and optical absorption", "method": {"name": "r²SCAN by independent particles, moved to HSE06's gap, without excitons, local fields, phonons or spin–orbit coupling", "program": "dft", "known_error": "In our tests on 54 crystals with direct gaps over 1.2 eV, it missed the refractive index measured below the gap by 3% on average, while Abbe numbers were about a quarter too high, and absorption near the edge was often only half the measured."}, "notes": ["The onsets share the error of HSE06's gap. In our tests on 80 compounds of Cu or Ag, HSE06 missed the measured gap by 0.35 eV on average, and was usually too narrow.", "Coordinates of k are in the reciprocal axes of the conventional cell.", "The remaining notes are on the crystal's structure and ground state.", "r²SCAN puts Cu's and Ag's filled d levels too high, so such a compound's gap is typically 0.6 to 1.1 eV too narrow, and can close."], "values": {"refractive_index_at_long_wavelengths": 2.59, "electronic_permittivity": 6.73, "refractive_index_at_589_nm": 2.83, "refractive_index_at_589_nm_by_polarisation": {"along a": 2.87, "along b": 2.77, "along c": 2.84}, "birefringence_at_long_wavelengths": 0.064, "birefringence_at_589_nm": 0.103, "abbe_number": null, "onset_of_direct_absorption_at_1_per_μm_eV": 2.45, "onset_above_band_gap_eV": 0.23, "onset_of_direct_absorption_at_10_per_μm_eV": 3.25, "direct_absorption_at_589_nm_per_μm": 0, "efficiency_of_an_ideal_solar_cell_0.5_μm_thick_by_direct_absorption_percent": 12.0}, "structure": {"cell": {"a": 3.831, "b": 12.755, "c": 10.016}, "sites": [["Ag", "4c", 0, 0.4726, 0.25], ["Ca", "4c", 0, 0.7551, 0.25], ["Sc", "4a", 0, 0, 0], ["S", "4c", 0, 0.0963, 0.25], ["S", "8f", 0, 0.3628, 0.0509]], "relaxed_in": "r²SCAN", "starting_structure": "a calculated one from the Open Quantum Materials Database"}, "ground_state": {"method": "r²SCAN", "program": "dft", "energy_above_hull_meV_per_atom": 125, "magnetic_order": "none"}, "notes_on_the_results": {"notes": ["Every transition is moved up by 0.65 eV, which makes the least direct gap 2.38 eV, as in HSE06. The band gap in HSE06 is 2.23 eV, and without phonons nothing is absorbed between the two.", "The transition across r²SCAN's least direct gap, at the zone-boundary point k = (0, 1, 0), is weak: its Kane energy 2|p|²/m is 0.34 eV, as a mean over polarisations (0.00 along a, 0.00 along b and 1.0 along c). The first transition at that point whose mean Kane energy is 1 eV or more lies 1.07 eV higher.", "Some polarisation reaches 1 per μm at 2.40 eV, and at 2.65 eV all of them do, a spread of 0.25 eV. By axis, it is first reached at 2.45 eV along a, 2.65 eV along b and 2.40 eV along c.", "Up to 9 eV, the mean ε₂, smoothed by 0.1 eV, has peaks of 9.3 at 3.7 eV and 9.3 at 5.6 eV.", "The mean index rises by 0.2365 from 656 to 486 nm, for an Abbe number of 7.7, which doesn't count, since the crystal absorbs at or near those wavelengths.", "Sunlight (AM1.5G) offers 10.2 mA/cm² above the band gap of 2.23 eV, of which a film 500 nm thick on a mirror, with no reflection at its front, absorbs 6.8 by direct transitions. With only the radiative loss of a perfect absorber with that gap, a film's efficiency would be 12.0%."]}, "run_times": {"this_property": ["HSE06 single point with band energies (12 atoms, 48 k-points, bands at 2 k-points): 26 s on 16 vCPUs (Intel Xeon).", "r²SCAN single point with independent-particle optics (12 atoms, 80 k-points, 40-point k-mesh for the optics, 126 bands, k·p interpolation between the k-points): 2.5 min on 4 vCPUs (Intel Xeon).", "r²SCAN single point with independent-particle optics (12 atoms, 80 k-points, 1 k-point for the optics, 40 empty bands): 24 s on 4 vCPUs (Intel Xeon).", "Together these used 19 vCPU-minutes."]}}